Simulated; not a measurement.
{"formula": "ZnInAsSe", "space_group": "R3m", "property": "Pockels effect", "method": {"name": "r²SCAN perturbation theory for χ⁽²⁾, the Raman tensors and the Born charges, and r²SCAN+rVV10 finite displacements for the vibrations at Γ, in a clamped cell at 0 K and at low optical frequency", "program": "The DFT code, with our own scripts for combining those by Veithen, Gonze and Ghosez's formula", "known_error": "The error of these figures isn't known, since our tests against measurement counted no such run."}, "caution": "Some of these results are doubtful; see the notes after them.", "values": {"largest_r_pm_per_V": null, "largest_n3r_pm_per_V": null, "largest_n3r_over_the_permittivity_along_the_field_pm_per_V": null}, "structure": {"cell": {"a": 4.174, "c": 20.265}, "sites": [["Zn", "3a", 0, 0, 0], ["In", "3a", 0, 0, 0.4972], ["As", "3a", 0, 0, 0.1194], ["Se", "3a", 0, 0, 0.6281]], "relaxed_in": "r²SCAN+rVV10", "starting_structure": "a calculated one from the Alexandria database"}, "ground_state": {"method": "r²SCAN+rVV10", "program": "dft", "energy_above_hull_meV_per_atom": 49, "magnetic_order": "none"}, "notes_on_the_results": {"notes": ["This run failed a check, so its figures are only in these notes, as calculated, and aren't given as values. In r²SCAN+rVV10 the least direct gap is only 0.62 eV, under our limit of 0.7 eV, below which a response of third order depends strongly on the gap, and may not be converged.", "The electrons' response keeps r²SCAN's own gap, which is about 0.7 eV on its k-mesh, though a mesh can miss the band edges. The cell is clamped, as above its acoustic resonances, so the part that a piezoelectric strain adds is left out.", "r in pm/V, with its electrons' and its ions' parts in brackets, and x along a and z along c: r₃₃ = −5.14 (−6.02, +0.87), r₂₂ = +1.25 (+1.72, −0.48), r₁₃ = −1.06 (−0.66, −0.40), r₅₁ = −0.71 (−0.71, 0.00), and symmetry gives the rest.", "The largest coefficient for any polarisation of the light and direction of the field is 5.14 pm/V, for light polarised along c and a field along c. The clamped permittivity along that field is 11.7.", "Of that coefficient, taken as positive, the electrons give +6.02 pm/V and the ions −0.87. The ions' largest parts come from the vibrations at 192 cm⁻¹ (−0.62 pm/V, with its kinetic energy 63% on Se and 37% on In) and 162 cm⁻¹ (−0.21 pm/V, with 42% on Zn, 28% on In, 17% on As and 13% on Se).", "The electrons' refractive index n at low frequency is 3.032 for light polarised across c and 2.938 along it. A field E changes the refractive index n by −n³rE/2.", "The product n³r reaches 130 pm/V, for about the same light and field as r.", "The ratio of n³r to the clamped permittivity along the field reaches 11.2 pm/V, for about the same light and field as r.", "The remaining notes are on the crystal's structure and ground state.", "At its size, the gap in r²SCAN+rVV10 is typically 20 to 40% too narrow, by our tests, and can be under half the real one."]}, "run_times": {"this_property": ["r²SCAN DFPT Raman tensors and χ⁽²⁾ with their ground state (4 atoms, 6×6×6 k-mesh, 10×10×10 k-mesh for the density and further k-points of its own for the field's response): 3.6 min on 16 vCPUs (AMD EPYC).", "r²SCAN+rVV10 finite-difference Γ-point phonons with their ground state (4 atoms, 392 k-points): 31 s on 16 vCPUs (AMD EPYC).", "r²SCAN DFPT permittivity and Born charges with their ground state (4 atoms, 392 k-points, further k-points of its own for the field's response): 55 s on 16 vCPUs (AMD EPYC).", "Together these used 81 vCPU-minutes."]}}